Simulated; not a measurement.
{"material": "amorphous Lu₀.₈Al₀.₂O₁.₅ on GaN", "family": "amorphous insulators on GaN and silicon carbide", "design": {"channel": "GaN", "host": "Lu", "guest": "Al", "share": 0.2, "nitrogen": 0}, "what": "one cell of amorphous Lu₀.₈Al₀.₂O₁.₅", "formula": "Al8Lu32O60", "method": "Quenched from the melt with the learned potential PET-MAD, which also gave the vibrations, and relaxed with its cell in r²SCAN (our DFT code). The gap with vibrations is from one snapshot, so its difference from the gap at rest is noisy. A gap is at Γ. It passes over one filled level for every 20 anions, and up to as many empty ones that are spread over fewer than ten atoms. The optical permittivity is from r²SCAN in VASP.", "check_against_measurements": {"summary": "Barriers for holes were compared with 18 photoemission values from three groups, mostly of simple oxides on GaN. A change of insulator within one group's values was 0.63 eV off, against 1.03 eV for predicting no change, but among the metal oxides alone it was hardly better than predicting no change. Barriers for electrons failed the same check (1.6 eV off, no better than no change), and oxynitrides, the interface's own dipole and the other properties are unchecked.", "properties": {"barrier for holes": {"bar": "missed, with an error in a change of 0.63 eV, where 0.5 was allowed and predicting no change gives 1.03", "least_change_taken_as_resolved": "0.65 eV"}}, "failed": {"barrier for electrons": "an error in a change of 1.63 eV, against a bar of 0.50 and 1.60 for predicting no change"}}, "known_limit": "Against 12 measured cases on GaN and SiC, ten of this method's conduction edges were within about 0.8 eV, as often high as low. MgO's was about 3 eV too low, and that of an oxide of Al and Ti 1.5 eV too high. So a change in the barrier for electrons between insulators was no better than predicting none.", "caveats": ["By our own rule, a cell is partly crystallised if its cations' strongest Bragg peak is over half a perfect crystal's. Glassy ones have 0.15 to 0.4 of it, and some lie between.", "The hybrid's gaps of these glasses can miss those of real films by about 2 eV either way. Silica's is 9.9 eV against a measured 8.9 (Afanas'ev and Stesmans, 2000), and MgO's barriers on GaN are 2.3 eV for holes and 0.1 for electrons, against a measured 1.2 and 2.8 (Supardan and colleagues, 2019)."], "quench_ps": 13.8, "partly_crystallised": true, "density_g_cm3": 8.349, "optical_permittivity_zz": 3.528, "gap_ev": {"r2scan": 3.898, "hse06": 5.044, "dielectric_dependent_pbe0": 6.094, "dielectric_dependent_pbe0_with_vibrations": 5.609}, "cations": {"Al": {"anions_around": 4.625, "median_bond_angstrom": 1.813}, "Lu": {"anions_around": 6.281, "median_bond_angstrom": 2.249}}, "largest_force_left_ev_angstrom": 0.014, "structure_from_learned_potential": {"lattice_angstrom": [[11.049, 0.0, 0.0], [0.0, 11.049, 0.0], [0.0, 0.0, 11.049]], "sites_fractional": [["Al", 0.1069, 0.4861, 0.1386], ["O", 0.125, 0.0387, 0.8394], ["O", 0.9266, 0.1584, 0.9466], ["Lu", 0.7737, 0.3782, 0.4893], ["Lu", 0.2871, 0.6005, 0.2991], ["Lu", 0.5422, 0.9918, 0.9754], ["Lu", 0.2395, 0.0272, 0.039], ["Lu", 0.4202, 0.4439, 0.5143], ["O", 0.751, 0.523, 0.3545], ["O", 0.6945, 0.5625, 0.0475], ["O", 0.1798, 0.4198, 0.7818], ["Lu", 0.386, 0.1153, 0.7557], ["O", 0.9037, 0.57, 0.8559], ["Lu", 0.3603, 0.3172, 0.0435], ["O", 0.0689, 0.7871, 0.9109], ["Lu", 0.2148, 0.8634, 0.794], ["Lu", 0.5479, 0.2128, 0.5472], ["O", 0.7668, 0.8857, 0.4945], ["Al", 0.6678, 0.2511, 0.0292], ["Lu", 0.0238, 0.778, 0.1131], ["O", 0.8875, 0.4573, 0.619], ["O", 0.6007, 0.4005, 0.5465], ["Lu", 0.9408, 0.59, 0.3297], ["O", 0.9134, 0.786, 0.2798], ["Lu", 0.455, 0.8288, 0.2534], ["Al", 0.3443, 0.3968, 0.774], ["O", 0.068, 0.6075, 0.6791], ["O", 0.326, 0.7824, 0.6655], ["Lu", 0.7445, 0.7015, 0.9036], ["Al", 0.3119, 0.7122, 0.0523], ["Al", 0.0159, 0.1752, 0.4075], ["O", 0.297, 0.8562, 0.1221], ["Lu", 0.4866, 0.1412, 0.2699], ["O", 0.2783, 0.0301, 0.6308], ["Al", 0.9009, 0.6137, 0.6764], ["Lu", 0.4148, 0.8998, 0.54], ["O", 0.0905, 0.8636, 0.6271], ["Lu", 0.2156, 0.3195, 0.3436], ["O", 0.3029, 0.2484, 0.8684], ["O", 0.4319, 0.4422, 0.9011], ["Lu", 0.9889, 0.1499, 0.1343], ["O", 0.1056, 0.6943, 0.3938], ["O", 0.6511, 0.1915, 0.3768], ["O", 0.6379, 0.1457, 0.1471], ["O", 0.5807, 0.9039, 0.132], ["Lu", 0.7572, 0.876, 0.2019], ["Lu", 0.5967, 0.5547, 0.2221], ["O", 0.1101, 0.1638, 0.286], ["O", 0.64, 0.1419, 0.9046], ["O", 0.3466, 0.7536, 0.411], ["O", 0.831, 0.0503, 0.2595], ["O", 0.395, 0.1291, 0.1011], ["Lu", 0.9757, 0.8336, 0.4703], ["O", 0.4254, 0.6542, 0.1489], ["O", 0.2291, 0.4842, 0.4676], ["Lu", 0.2104, 0.6719, 0.5583], ["Lu", 0.0723, 0.3985, 0.6231], ["O", 0.7203, 0.3583, 0.9107], ["O", 0.6335, 0.7385, 0.2968], ["O", 0.9569, 0.5858, 0.1314], ["O", 0.1797, 0.6349, 0.1093], ["O", 0.2621, 0.4221, 0.1773], ["O", 0.8021, 0.737, 0.7198], ["O", 0.9995, 0.2401, 0.7198], ["O", 0.4005, 0.2641, 0.3998], ["O", 0.8436, 0.0111, 0.7499], ["Lu", 0.7875, 0.072, 0.468], ["O", 0.5552, 0.3662, 0.0793], ["Lu", 0.6953, 0.7025, 0.4755], ["Al", 0.7554, 0.1942, 0.2496], ["O", 0.1599, 0.203, 0.0594], ["Lu", 0.0893, 0.069, 0.6425], ["O", 0.3632, 0.9745, 0.8901], ["Lu", 0.1036, 0.257, 0.8855], ["O", 0.8417, 0.8354, 0.0295], ["O", 0.4071, 0.2914, 0.6622], ["O", 0.9781, 0.0394, 0.4811], ["Lu", 0.4624, 0.6784, 0.7643], ["O", 0.0596, 0.4405, 0.2862], ["O", 0.8847, 0.6663, 0.5128], ["Lu", 0.1005, 0.5887, 0.8726], ["O", 0.3657, 0.536, 0.6753], ["O", 0.8751, 0.2436, 0.3782], ["O", 0.6119, 0.5818, 0.8297], ["O", 0.3047, 0.6996, 0.8951], ["Lu", 0.9513, 0.9605, 0.9056], ["O", 0.5349, 0.0365, 0.6423], ["O", 0.4581, 0.5274, 0.3504], ["Al", 0.5925, 0.4668, 0.9396], ["O", 0.062, 0.4243, 0.9962], ["O", 0.7396, 0.2027, 0.6034], ["Lu", 0.8047, 0.2, 0.7897], ["O", 0.1139, 0.2481, 0.5079], ["O", 0.0486, 0.9734, 0.087], ["O", 0.6068, 0.8441, 0.8604], ["Lu", 0.6898, 0.8983, 0.6932], ["O", 0.5613, 0.7685, 0.6004], ["O", 0.8134, 0.2894, 0.1315], ["Lu", 0.8608, 0.4557, 0.0167], ["O", 0.468, 0.9843, 0.3713]]}, "structure_after_r2scan": {"lattice_angstrom": [[11.068, 0.115, 0.115], [0.115, 10.824, -0.488], [0.115, -0.488, 11.272]], "sites_fractional": [["Al", 0.1091, 0.4863, 0.1193], ["O", 0.1041, 0.0345, 0.8164], ["O", 0.9319, 0.1902, 0.9437], ["Lu", 0.7701, 0.3672, 0.4698], ["Lu", 0.2872, 0.5928, 0.3107], ["Lu", 0.5365, 0.9853, 0.9898], ["Lu", 0.2292, 0.0422, 0.1087], ["Lu", 0.4245, 0.4422, 0.5186], ["O", 0.7465, 0.5158, 0.345], ["O", 0.693, 0.5723, 0.0469], ["O", 0.1815, 0.4201, 0.7706], ["Lu", 0.4172, 0.1282, 0.7852], ["O", 0.8993, 0.556, 0.8647], ["Lu", 0.3628, 0.3199, 0.0456], ["O", 0.0764, 0.7921, 0.9095], ["Lu", 0.2336, 0.8804, 0.8308], ["Lu", 0.5519, 0.2035, 0.5521], ["O", 0.7707, 0.8822, 0.5046], ["Al", 0.6512, 0.2553, 0.0285], ["Lu", 0.0242, 0.788, 0.1063], ["O", 0.896, 0.4494, 0.5934], ["O", 0.6056, 0.4005, 0.5479], ["Lu", 0.9378, 0.5716, 0.3105], ["O", 0.9043, 0.7828, 0.2711], ["Lu", 0.4409, 0.8276, 0.2771], ["Al", 0.3481, 0.4046, 0.7812], ["O", 0.0634, 0.6058, 0.6719], ["O", 0.3228, 0.785, 0.6841], ["Lu", 0.7533, 0.6946, 0.8922], ["Al", 0.3131, 0.7115, 0.063], ["Al", 0.0303, 0.1565, 0.3884], ["O", 0.2729, 0.8522, 0.1552], ["Lu", 0.504, 0.1209, 0.2801], ["O", 0.2961, 0.0328, 0.6601], ["Al", 0.9055, 0.6124, 0.6414], ["Lu", 0.4203, 0.8989, 0.5628], ["O", 0.0987, 0.8574, 0.5904], ["Lu", 0.2449, 0.2953, 0.3282], ["O", 0.306, 0.2677, 0.8695], ["O", 0.4299, 0.4572, 0.9132], ["Lu", 0.9978, 0.2137, 0.1328], ["O", 0.1036, 0.6721, 0.376], ["O", 0.6601, 0.2052, 0.3692], ["O", 0.6324, 0.1399, 0.1304], ["O", 0.5488, 0.9241, 0.1603], ["Lu", 0.7406, 0.848, 0.1898], ["Lu", 0.5901, 0.5424, 0.2205], ["O", 0.1277, 0.1397, 0.2664], ["O", 0.5547, 0.1638, 0.9231], ["O", 0.3393, 0.7594, 0.4287], ["O", 0.79, 0.0226, 0.2566], ["O", 0.3605, 0.1788, 0.1799], ["Lu", 0.974, 0.8248, 0.45], ["O", 0.4159, 0.6508, 0.1638], ["O", 0.231, 0.4736, 0.4611], ["Lu", 0.2029, 0.6881, 0.5641], ["Lu", 0.0843, 0.3929, 0.6087], ["O", 0.7123, 0.3459, 0.9096], ["O", 0.6216, 0.7374, 0.2994], ["O", 0.9616, 0.5893, 0.1245], ["O", 0.1763, 0.6282, 0.0674], ["O", 0.2565, 0.4338, 0.1798], ["O", 0.8104, 0.7289, 0.7146], ["O", 0.0096, 0.2355, 0.7027], ["O", 0.4113, 0.2561, 0.4179], ["O", 0.821, 0.0244, 0.7801], ["Lu", 0.7917, 0.0596, 0.4479], ["O", 0.5522, 0.3827, 0.0861], ["Lu", 0.691, 0.6982, 0.4673], ["Al", 0.7538, 0.1801, 0.2344], ["O", 0.1688, 0.2151, 0.0476], ["Lu", 0.1108, 0.0553, 0.6274], ["O", 0.3508, 0.0066, 0.9367], ["Lu", 0.1129, 0.2502, 0.8714], ["O", 0.8417, 0.8318, 0.0235], ["O", 0.4261, 0.2899, 0.6767], ["O", 0.9836, 0.0308, 0.4638], ["Lu", 0.4716, 0.6821, 0.7697], ["O", 0.0344, 0.402, 0.2335], ["O", 0.8842, 0.6599, 0.4942], ["Lu", 0.086, 0.5846, 0.8674], ["O", 0.3692, 0.5347, 0.687], ["O", 0.892, 0.222, 0.3437], ["O", 0.6161, 0.5746, 0.8288], ["O", 0.3479, 0.74, 0.9182], ["Lu", 0.9501, 0.9772, 0.9135], ["O", 0.5514, 0.0356, 0.6543], ["O", 0.4612, 0.524, 0.3591], ["Al", 0.59, 0.4736, 0.9406], ["O", 0.0589, 0.4186, 0.9811], ["O", 0.7524, 0.1992, 0.5901], ["Lu", 0.8269, 0.2161, 0.7709], ["O", 0.1289, 0.2357, 0.4847], ["O", 0.037, 0.9957, 0.0865], ["O", 0.6099, 0.8467, 0.8616], ["Lu", 0.696, 0.9004, 0.6967], ["O", 0.5639, 0.7618, 0.6062], ["O", 0.797, 0.2903, 0.1309], ["Lu", 0.8591, 0.4501, 0.0137], ["O", 0.4743, 0.9879, 0.4039]]}, "run_times": ["r²SCAN and HSE06 on the channel's crystal in our DFT code (4 atoms): 11 s on 16 vCPUs (Intel Xeon).", "melt, quench and vibrations of the glass with PET-MAD, 6 runs (100 atoms): 1,781 to 4,640 s each on 4 vCPUs (AMD EPYC).", "r²SCAN relaxation of the glass in our DFT code, 6 runs (100 atoms): 194 to 373 s each on 16 vCPUs (Intel Xeon).", "levels of the glass in our DFT code, once with HSE06 and twice with dielectric-dependent PBE0, 6 runs (100 atoms): 398 to 687 s each on 16 vCPUs (AMD EPYC, Intel Xeon).", "melt and quench of the insulator on the channel with PET-MAD, 10 runs (287 atoms): 598 to 5,746 s each on 16 vCPUs (AMD EPYC, Intel Xeon).", "r²SCAN relaxation of the stack in our DFT code, 10 runs (377 atoms): 467 to 1,659 s each on 16 vCPUs (AMD EPYC, Intel Xeon)."]}